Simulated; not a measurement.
{"formula": "Cs2KBi2Br9", "space_group": "P-3m1", "property": "relaxed structure and formation energy", "method": {"name": "r²SCAN+rVV10", "program": "dft"}, "notes": ["A learned potential took the relaxation's first steps, and DFT finished it. No distortion of lower symmetry was looked for, except any that an order of spins or orbitals brings, so the crystal may be unstable against one.", "The values with spin–orbit coupling rest on a further run, with no atom moved. All the others leave it out. In our tests on four compounds of Pb, formation energies lay 0.12 eV per atom below measured enthalpies on average without the coupling, and 0.03 below with it.", "The hull is built from a list of measured and predicted phases of these elements, in the same method. Most of those were relaxed by a learned potential and then loosely by DFT, which in a few left the potential's cell as it was.", "Without spin–orbit coupling, which lowers free atoms of Tl, Pb, Bi and Po, the cohesive energy is too high.", "A label such as Br1 counts that element's sites, in the structure's order.", "The formation energy is relative to bcc Cs, bcc K, rhombohedral Bi and solid Br₂.", "Our list of phases has no other structure of this formula, so none was compared.", "Without spin–orbit coupling, the gap in r²SCAN+rVV10 of a compound of Pb, Bi or Po can be far wider than the real one, as it is in PbTe and Bi₂Te₃.", "With spin–orbit coupling a gap in r²SCAN+rVV10 is usually too narrow, so it needn't be nearer the real one than the gap without."], "structure": {"cell": {"a": 7.851, "c": 9.796}, "sites": [["Cs", "2d", "1/3", "2/3", 0.3365], ["K", "1a", 0, 0, 0], ["Bi", "2d", "1/3", "2/3", 0.8068], ["Br", "3e", 0.5, 0, 0], ["Br", "6i", 0.1621, 0.8379, 0.6611]], "relaxed_in": "r²SCAN+rVV10", "before_relaxation": {"source": "a calculated one, made by putting other elements into a structure from the Materials Project or the Crystallography Open Database and relaxing it with the learned potential PET-OMat", "space_group": "P-3m1", "cell": {"a": 8.118, "c": 10.057}, "sites": [["Cs", "2d", "1/3", "2/3", 0.3372], ["K", "1a", 0, 0, 0], ["Bi", "2d", "1/3", "2/3", 0.8134], ["Br", "3e", 0.5, 0, 0], ["Br", "6i", 0.1674, 0.8326, 0.6667]]}}, "values": {"formation_energy_eV_per_atom": -1.376, "energy_above_hull_meV_per_atom": 28, "cohesive_energy_eV_per_atom": 2.87, "band_gap_eV": 2.74, "gap_is_direct": false, "least_direct_gap_eV": 2.79, "density_g_per_cm3": 4.58, "volume_Å3_per_atom": 37.35, "magnetic_order": "none", "formation_energy_with_spin_orbit_eV_per_atom": -1.324, "band_gap_with_spin_orbit_eV": 1.91, "least_direct_gap_with_spin_orbit_eV": 2.08, "dimensions_of_bonding": 3, "is_polar": false, "nearest_neighbours_Å": {"Bi–Br": 2.73, "Cs–Br": 3.93, "K–Br": 3.93}, "neighbours": {"Cs": "12 Br (6 at 3.93, 3 at 3.94 and 3 at 4.00 Å) [CsBr₁₂ cuboctahedron]", "K": "12 Br (6 at 3.93 and 6 at 3.99 Å) [KBr₁₂ cuboctahedron]", "Bi": "6 Br (3 at 2.73 and 3 at 2.95 Å) [BiBr₆ octahedron, angles 83 to 95°]", "Br1": "2 Bi at 2.95 Å (180° apart), 2 K at 3.93 Å and 2 Cs at 4.00 Å", "Br2": "1 Bi at 2.73 Å, 3 Cs (2 at 3.93 and 1 at 3.94 Å) and 1 K at 3.99 Å"}, "lowest_mixture_of_other_formulas": [{"formula": "Cs3Bi2Br9", "space_group": "P6_3/mmc", "share_of_atoms": 0.667, "formation_energy_eV_per_atom": -1.427, "structure_is_by_analogy": true}, {"formula": "K2BiBr5", "space_group": "Pnma", "share_of_atoms": 0.286, "formation_energy_eV_per_atom": -1.449, "structure_is_by_analogy": true}, {"formula": "BiBr3", "space_group": "R-3", "share_of_atoms": 0.048, "formation_energy_eV_per_atom": -0.814, "structure_is_by_analogy": true}], "energy_above_that_mixture_meV_per_atom": 28}, "notes_on_the_results": {"notes": ["Through its 6 Br, Bi shares corners with 3 Bi (Bi–Br–Bi 180°). That count leaves out Cs and K.", "The Cs₃Bi₂Br₉ in the mixture lies 4 meV per atom below a measured form, which is in space group P-3m1 (COD 2106376).", "No moments survive from a start with parallel spins.", "The band gap is indirect, from a point near k = (0.11, 0.11, 0) to Γ. At their nearest, the two edges' k-points lie 0.18 Å⁻¹ apart. The least direct gap lies at Γ. Here k is in the reciprocal axes of the conventional cell."], "on_the_method": {"known_error": "On compounds with a large volume per atom in our tests, it missed measured formation enthalpies by 0.06 eV per atom and volumes by 1.7% on average. Its competing phases and elements may have used any of our builds. Put on one zero, their energies agreed within 0.13 meV per atom in nine of ten, but about one magnetic run in fifty ended in another state."}}, "run_times": {"relaxation_and_ground_state": ["The learned potential PET-MAD, first guess at the structure, which DFT may not use (14 atoms): 14 s on 4 vCPUs (AMD EPYC).", "r²SCAN+rVV10 single point, 2 runs (14 atoms, 18 k-points): 10 s (spin-polarised) and 10 s on 4 vCPUs.", "r²SCAN+rVV10 relaxation, 2 runs (14 atoms): 12 s (18 k-points, 7 steps) and 14 s (100 k-points, 2 steps) on 4 vCPUs (AMD EPYC 9R45).", "r²SCAN+rVV10 single point with band energies, 2 runs (14 atoms, 18 k-points): 19 s (bands at 15 k-points) and 26 s (bands at 45 k-points) on 4 vCPUs (Intel Xeon).", "r²SCAN+rVV10+SOC single point with band energies (14 atoms, 18 k-points, bands at 11 k-points): 77 s on 4 vCPUs (Intel Xeon Platinum 8259CL).", "r²SCAN+rVV10+SOC single point with band energies (14 atoms, 18 k-points, with a search for the band edges over many further k-points): 23 s on 16 vCPUs (Intel Xeon).", "Together these used 18 vCPU-minutes."]}}